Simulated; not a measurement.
{"formula": "PdSn3", "space_group": "Cmce", "property": "Bader charges", "method": {"name": "r²SCAN, with Bader's analysis of the density", "program": "our DFT code", "known_error": "In our tests on over 100 crystals, our DFT code's and VASP's mean charges of an element differed by 0.01 e in the median, and by about 0.3 e at most, in perchlorates, where our DFT code's match a calculation with all the electrons."}, "notes": ["Sites are numbered by element in the order of the structure's list, and are given only where an element's atoms differ by 0.05 e or more.", "A Bader charge is not an oxidation state: in a salt it's usually smaller, and in an alloy it also counts how the atoms share the space.", "Our own script averages the atoms' charges, and gives any maximum of the density on a bond between two like atoms of a non-metal or metalloid to those atoms.", "Electrons between the atoms, as in an electride, count as an atom's unless the density has a maximum there.", "The values leave out spin–orbit coupling.", "The remaining notes are on the crystal's structure and ground state.", "r²SCAN puts grey tin, the reference for Sn, about 0.1 eV per atom too far below white tin, the metal (against the real difference in Mehl et al., arXiv:2010.07168). So a metal's formation energy can be about 0.1 eV too high for each Sn atom, as our fit to measured intermetallics also finds, with a wide scatter. That changes its energy above the hull only where elemental Sn is a competing phase."], "values": {"mean_charges_e": {"Pd": -0.75, "Sn": 0.25}, "charges_of_unlike_sites_e": {"Sn1": 0.33, "Sn2": 0.21}, "mean_basin_volumes_Å3": {"Pd": 19.8, "Sn": 24.0}}, "structure": {"cell": {"a": 17.364, "b": 6.498, "c": 6.511}, "sites": [["Pd", "8d", 0.0851, 0, 0], ["Sn", "8f", 0, 0.1609, 0.3389], ["Sn", "16g", 0.1681, 0.1699, 0.6715]], "relaxed_in": "r²SCAN", "starting_structure": "a measured one from the Crystallography Open Database"}, "ground_state": {"method": "r²SCAN", "program": "our DFT code", "energy_above_hull_meV_per_atom": 50, "magnetic_order": "none"}, "run_times": {"this_property": ["Our DFT code, r²SCAN single point with Bader charges (16 atoms, 270 k-points): 16 s on 16 vCPUs (AMD EPYC)."]}}